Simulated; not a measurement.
{"material": "amorphous SiO₂/largely crystalline HfO₂ with an oxide layer of Ga, at 3.6×10¹⁴ cations/cm²", "family": "thinner and thicker dipole layers between amorphous silica and largely crystalline hafnia", "design": {"dopant": "Ga", "codopant": null, "share": 50, "cations": 4}, "added_cations_1e14_per_cm2": {"Ga": 3.63}, "method": "Learned potentials made this structure. NEP89 quenched the two films, and PET-MAD relaxed them, and then, with every mass set to 25 u, melted the middle of the stack at 5000 K, held it at 3200 K for 4.5 ps, cooled it to 1400 K in 9 ps and then to 100 K, and relaxed it. r²SCAN at 500 eV (PAW, Γ point, dipole correction) then relaxed it for up to 12 steps, towards 0.12 eV/Å. Atoms tagged 0 stayed where the potentials put them, and those tagged 2 moved as one body. The undoped stacks' and crystalline oxides' values were calculated beforehand in the DFT code, with the same PAW files. A threshold shift is the vacuum step of a blank, which is the same stack with a layer of HfO₂, less this stack's. The blank's layer has as many cations as this one. What HSE06 adds to the blank is taken from a blank with eight. No cell was tested for whether bonds still join the silica to the hafnia.", "check_against_measurements": "At this dose the method failed its check. With La, Al and Y, mean shifts from the blank were 0.165 V off, where predicting no shift gives 0.166, though the three came out in the measured order. From the stack with no layer, which wasn't the check's zero, they were 0.05 V off. The measured values were interpolated or scaled from other doses, and the other elements and quantities are unchecked at this one. No measured shift was compared for Ga.", "limits": "There is no silicon channel, gate metal or fixed charge, and the layer was put at the interface by hand. The potentials have no explicit long-range electrostatics. PET-MAD's energies favour large dipoles more than r²SCAN's do, so it probably exaggerates differences between layers. The slab's free faces can set its gap. The melt's height is fixed by an assumed volume for each oxide, which the added thickness mostly repeats.", "note": "This is one small glass. Its step scatters from glass to glass by 0.6 to 1.2 V, depending on the layer, so only the mean of many is a prediction. A state's shares are as the DFT code divides it among the atoms, and another division would give other shares.", "zero_of_the_shifts": "The blank only adds HfO₂ to HfO₂, which should shift nothing, yet its vacuum step lies 0.21 ± 0.05 V from that of the stack with no layer, for an unknown cause. So the zero of these shifts is unsure by about that much, and those from the blank were mostly more negative than the measured ones.", "threshold_shift_of_all_cells_V": {"mean": 0.1, "standard_error": 0.074, "cells": 126, "mean_from_the_stack_with_no_layer": 0.311}, "r2SCAN": {"vacuum_step_hafnia_less_silica_eV": -2.316, "slab_gap_eV": 4.057, "highest_filled_state_shares": {"O": 0.95, "Si": 0.01, "Hf": 0.03, "Ga": 0.02}, "lowest_empty_state_shares": {"O": 0.4, "Si": 0.0, "Hf": 0.59, "Ga": 0.02}, "threshold_shift_V": 0.902, "largest_force_left_eV_per_angstrom": 0.116, "dopants": {"Ga": {"effective_coordination_number": 4.22, "oxygen_bond_angstrom": 1.887, "share_of_its_oxygens_on_Si": 0.38, "share_of_its_oxygens_on_Hf": 0.75}}, "Si_O_Si_bridges": 42, "oxygens_on_one_Si": 12, "O_O_bonds": 0}, "structure_from_the_learned_potentials": {"cell_angstrom": [10.5, 10.5, 27.0], "elements": "O O O O O Si Si Si Si O Si Si O O O O O O O O Si Si O O Si Si O O O O Si O O Si Si O O Si O O Si Si Si Si O Si O O O O O O Si Si O O O Si O O O O O Si O O O O O Si O O Hf O Hf Hf Hf Hf O O O O O O O O O O O Hf O O O O O O O O O O O O O O Hf Hf Hf O O O O O Hf Hf Hf O O O O O Hf Hf Hf Hf Hf Hf O Hf O Hf Hf O O O O O Hf Hf O O Hf O O O O O Ga O O Ga O O Ga Ga", "tags": "0110100111100100111001010110001111000011111110111000011100000000001110012211112111212112212221211212122112122121212112121221222211221111212221121111111111", "positions_angstrom": [[1.5, 6.109, 8.418], [9.827, 2.475, 11.232], [9.913, 0.002, 12.278], [9.453, 1.032, 5.091], [7.906, 6.363, 11.977], [4.208, 8.184, 6.096], [9.647, 2.476, 5.886], [8.996, 5.82, 10.925], [0.72, 9.797, 12.95], [3.538, 9.157, 10.078], [7.106, 4.093, 9.334], [3.072, 6.487, 8.285], [7.533, 4.379, 7.788], [10.35, 3.38, 13.649], [8.498, 3.562, 5.473], [2.8, 2.696, 7.41], [2.273, 1.65, 9.708], [1.62, 3.532, 11.556], [9.044, 2.75, 16.034], [9.347, 2.106, 7.449], [7.524, 4.675, 6.201], [0.125, 3.578, 12.084], [7.769, 8.031, 7.53], [3.87, 3.635, 10.413], [6.704, 9.218, 7.56], [0.328, 7.204, 8.755], [8.414, 4.538, 10.161], [3.265, 4.152, 5.326], [8.193, 6.123, 5.817], [9.105, 8.671, 5.29], [2.768, 2.566, 10.976], [5.742, 2.393, 12.626], [9.238, 0.516, 9.612], [6.328, 1.683, 11.273], [9.963, 10.041, 5.603], [0.976, 9.902, 5.083], [5.645, 8.907, 6.375], [2.952, 1.328, 8.275], [5.387, 0.432, 10.882], [3.191, 1.568, 12.142], [3.14, 4.681, 14.565], [2.085, 8.633, 10.638], [9.223, 0.972, 11.186], [4.512, 5.139, 10.441], [9.689, 6.816, 9.861], [2.338, 2.895, 5.854], [7.718, 1.022, 11.727], [3.684, 6.356, 9.771], [5.894, 5.097, 9.602], [3.351, 7.867, 7.449], [0.69, 3.065, 5.722], [9.98, 10.101, 7.225], [4.397, 5.188, 5.964], [4.785, 10.091, 9.647], [5.901, 9.136, 8.97], [4.879, 5.543, 11.946], [5.934, 4.643, 5.761], [2.359, 10.478, 5.698], [3.961, 5.355, 7.532], [3.424, 9.337, 5.276], [2.252, 0.192, 7.33], [2.692, 1.472, 5.104], [4.458, 0.77, 8.539], [8.807, 7.499, 6.423], [10.143, 7.243, 7.286], [4.354, 6.725, 5.349], [1.094, 8.534, 9.31], [10.251, 5.206, 11.835], [6.662, 2.638, 9.957], [9.003, 0.622, 8.006], [7.481, 0.161, 7.577], [1.853, 7.239, 11.396], [4.06, 5.159, 21.488], [5.21, 3.408, 21.913], [8.289, 8.82, 17.797], [6.373, 5.74, 13.142], [5.486, 2.742, 14.529], [9.087, 4.379, 14.824], [10.46, 3.418, 21.917], [1.631, 10.348, 18.262], [2.376, 5.216, 15.968], [10.326, 6.056, 14.488], [2.768, 3.416, 21.864], [0.473, 8.327, 13.566], [5.53, 5.16, 20.099], [10.177, 4.957, 16.761], [6.034, 7.179, 14.345], [5.529, 8.661, 20.096], [10.456, 10.417, 21.912], [5.541, 10.346, 16.378], [8.014, 10.416, 21.862], [8.056, 8.665, 19.905], [5.531, 1.663, 20.094], [4.064, 3.197, 17.367], [2.765, 10.413, 21.859], [9.379, 0.01, 17.197], [7.287, 4.063, 13.943], [2.809, 1.668, 19.904], [6.557, 1.668, 16.023], [2.807, 8.667, 19.9], [9.387, 3.206, 18.435], [5.207, 10.412, 21.909], [5.205, 6.91, 21.912], [7.176, 6.951, 18.234], [6.053, 6.973, 16.306], [1.395, 10.418, 20.386], [2.863, 1.736, 17.832], [8.058, 5.164, 19.907], [10.456, 6.914, 21.913], [4.45, 0.822, 14.85], [8.013, 6.918, 21.862], [1.742, 9.801, 11.701], [6.648, 3.412, 20.387], [8.326, 5.022, 17.877], [1.398, 3.418, 20.388], [4.1, 0.137, 17.725], [9.652, 7.499, 17.248], [8.06, 1.667, 19.906], [6.89, 0.034, 18.188], [8.017, 3.415, 21.864], [3.231, 4.978, 17.815], [4.058, 8.661, 21.485], [9.308, 8.665, 21.49], [7.975, 1.85, 17.631], [6.644, 6.912, 20.388], [9.311, 5.164, 21.491], [2.764, 6.917, 21.855], [4.063, 1.662, 21.488], [1.933, 6.858, 18.075], [0.629, 6.762, 16.192], [6.646, 10.413, 20.387], [0.279, 8.667, 20.1], [1.657, 3.474, 18.305], [6.931, 3.522, 18.217], [4.472, 8.506, 16.48], [3.217, 3.025, 14.496], [9.312, 1.667, 21.491], [2.896, 8.725, 17.726], [0.281, 1.67, 20.1], [2.809, 5.162, 19.902], [1.393, 6.916, 20.384], [7.596, 5.515, 16.088], [7.018, 8.845, 16.26], [0.279, 5.166, 20.098], [4.724, 6.099, 17.482], [1.271, 1.702, 16.493], [0.178, 3.135, 17.134], [4.817, 4.764, 14.663], [2.396, 5.531, 13.466], [0.605, 10.434, 16.523], [1.459, 8.752, 16.273], [1.34, 0.243, 14.182], [1.018, 6.636, 12.909], [2.85, 1.26, 13.874]]}, "structure_after_r2SCAN": {"cell_angstrom": [10.5, 10.5, 27.0], "elements": "O O O O O Si Si Si Si O Si Si O O O O O O O O Si Si O O Si Si O O O O Si O O Si Si O O Si O O Si Si Si Si O Si O O O O O O Si Si O O O Si O O O O O Si O O O O O Si O O Hf O Hf Hf Hf Hf O O O O O O O O O O O Hf O O O O O O O O O O O O O O Hf Hf Hf O O O O O Hf Hf Hf O O O O O Hf Hf Hf Hf Hf Hf O Hf O Hf Hf O O O O O Hf Hf O O Hf O O O O O Ga O O Ga O O Ga Ga", "tags": "0110100111100100111001010110001111000011111110111000011100000000001110012211112111212112212221211212122112122121212112121221222211221111212221121111111111", "positions_angstrom": [[1.5, 6.109, 8.418], [9.888, 2.528, 11.211], [9.976, 0.089, 12.336], [9.453, 1.032, 5.091], [8.03, 6.657, 11.88], [4.208, 8.184, 6.096], [9.647, 2.476, 5.886], [9.035, 5.973, 10.836], [0.888, 10.08, 12.973], [3.575, 9.249, 10.079], [7.12, 4.167, 9.324], [3.072, 6.487, 8.285], [7.533, 4.379, 7.788], [10.531, 3.61, 13.543], [8.498, 3.562, 5.473], [2.8, 2.696, 7.41], [2.325, 1.694, 9.718], [1.66, 3.706, 11.359], [9.362, 3.354, 15.857], [9.347, 2.106, 7.449], [7.524, 4.675, 6.201], [0.191, 3.706, 11.955], [7.769, 8.031, 7.53], [3.973, 3.722, 10.387], [6.704, 9.218, 7.56], [0.386, 7.286, 8.707], [8.401, 4.675, 10.155], [3.265, 4.152, 5.326], [8.193, 6.123, 5.817], [9.105, 8.671, 5.29], [2.827, 2.694, 10.913], [5.856, 2.585, 12.592], [9.266, 0.533, 9.624], [6.389, 1.782, 11.274], [9.963, 10.041, 5.603], [0.976, 9.902, 5.083], [5.645, 8.907, 6.375], [2.952, 1.328, 8.275], [5.43, 0.534, 10.887], [3.23, 1.775, 12.148], [3.377, 5.182, 14.347], [2.065, 8.851, 10.518], [9.27, 1.028, 11.19], [4.577, 5.236, 10.401], [9.73, 6.973, 9.804], [2.338, 2.895, 5.854], [7.767, 1.092, 11.737], [3.669, 6.413, 9.778], [5.92, 5.196, 9.518], [3.351, 7.867, 7.449], [0.69, 3.065, 5.722], [9.98, 10.101, 7.225], [4.397, 5.188, 5.964], [4.845, 10.154, 9.662], [5.936, 9.163, 8.998], [5.03, 5.708, 11.861], [5.934, 4.643, 5.761], [2.359, 10.478, 5.698], [3.961, 5.355, 7.532], [3.424, 9.337, 5.276], [2.252, 0.192, 7.33], [2.692, 1.472, 5.104], [4.458, 0.77, 8.539], [8.807, 7.499, 6.423], [10.143, 7.243, 7.286], [4.354, 6.725, 5.349], [1.138, 8.676, 9.159], [10.26, 5.306, 11.72], [6.717, 2.712, 9.948], [9.003, 0.622, 8.006], [7.481, 0.161, 7.577], [1.713, 7.458, 11.215], [4.508, 5.822, 21.225], [5.658, 4.071, 21.65], [8.695, 9.463, 17.516], [6.476, 6.157, 13.038], [5.678, 3.222, 14.433], [9.27, 4.822, 14.536], [10.908, 4.08, 21.654], [2.021, 11.027, 17.995], [2.682, 5.894, 15.695], [10.483, 6.45, 14.168], [3.216, 4.078, 21.6], [0.903, 8.629, 13.741], [5.979, 5.822, 19.836], [10.541, 5.612, 16.476], [6.195, 7.703, 14.136], [5.978, 9.324, 19.833], [10.905, 11.079, 21.649], [5.895, 10.938, 16.272], [8.463, 11.078, 21.599], [8.505, 9.328, 19.642], [5.979, 2.325, 19.831], [4.435, 3.863, 17.033], [3.213, 11.075, 21.596], [9.772, 0.657, 16.949], [7.424, 4.462, 13.778], [3.257, 2.33, 19.641], [6.862, 2.238, 15.83], [3.256, 9.329, 19.637], [9.81, 3.86, 18.194], [5.655, 11.074, 21.646], [5.653, 7.572, 21.648], [7.627, 7.588, 17.972], [6.422, 7.616, 16.073], [1.844, 11.08, 20.123], [3.293, 2.367, 17.54], [8.506, 5.826, 19.644], [10.904, 7.576, 21.65], [4.542, 1.392, 14.941], [8.462, 7.581, 21.599], [1.777, 9.994, 11.637], [7.097, 4.074, 20.124], [8.723, 5.654, 17.593], [1.847, 4.081, 20.125], [4.527, 0.746, 17.678], [10.02, 8.201, 16.792], [8.508, 2.33, 19.643], [7.309, 0.65, 17.966], [8.465, 4.078, 21.601], [3.578, 5.659, 17.537], [4.506, 9.323, 21.222], [9.756, 9.327, 21.227], [8.373, 2.479, 17.419], [7.093, 7.574, 20.125], [9.759, 5.826, 21.228], [3.212, 7.579, 21.592], [4.511, 2.324, 21.225], [2.313, 7.506, 17.84], [0.955, 7.47, 15.717], [7.094, 11.075, 20.124], [0.728, 9.329, 19.837], [2.077, 4.103, 18.045], [7.337, 4.16, 17.966], [4.849, 9.135, 16.293], [3.41, 3.543, 14.327], [9.76, 2.329, 21.228], [3.265, 9.356, 17.504], [0.729, 2.333, 19.837], [3.257, 5.824, 19.639], [1.842, 7.578, 20.121], [7.912, 6.096, 15.807], [7.389, 9.47, 16.016], [0.728, 5.828, 19.835], [5.109, 6.739, 17.266], [1.657, 2.358, 16.218], [0.584, 3.822, 16.872], [5.033, 5.26, 14.49], [2.602, 5.875, 13.174], [0.979, 11.082, 16.231], [1.865, 9.401, 16.068], [1.43, 0.684, 14.117], [1.111, 6.829, 12.74], [2.968, 1.766, 13.906]]}, "run_times": ["melt and quench of 2 cells with the learned potential PET-MAD, 64 runs (154 atoms): 1,950 to 4,652 s each on 4 vCPUs (AMD EPYC, Intel Xeon).", "r²SCAN relaxation, 128 runs (154 atoms): 86 to 663 s each on 16 vCPUs (AMD EPYC, Intel Xeon).", "HSE06 single point, 4 runs (154 atoms): 330 to 685 s each on 16 vCPUs (AMD EPYC, Intel Xeon)."]}